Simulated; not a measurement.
{"reaction": "LaCp2(NiPr2) → LaCp2 + NiPr2", "what": "Loss of NiPr2 from bis(cyclopentadienyl)(diisopropylamido)lanthanum as a radical, in the gas", "ligands": {"Cp": "cyclopentadienyl", "NiPr2": "diisopropylamido"}, "about": "Each species is calculated as one uncharged molecule in vacuum, in its lowest form found, whatever its form in a real solid, liquid or vapour. Molecules are chosen to fill series, and some have never been made.", "series": ["Loss of NiPr2 from MCp2(NiPr2) as a radical, in the gas", "Loss of X from LaCp2X as a radical, in the gas", "Loss of NiPr2 from La(NiPr2)Z2 as a radical, in the gas"], "method": {"program": "The DFT code, in Gaussian basis sets, with all electrons and scalar relativity (X2C).", "structures": "Shapes, conformers and spins were searched with the learned potential OrbMol-v2. The lowest few of each spin were then relaxed in PBE0-D3(BJ), which also gave the harmonic vibrations. That used x2c-TZVPPall on C and H, and the energies' basis on other atoms.", "energies": "Single points on those structures, each with a search for lower electronic states, in x2c-TZVPPall (quadruple zeta from K on) with added diffuse functions, and with no counterpoise correction. Open shells are unrestricted, and so is a singlet where that lowers it. Each species has the spin that is lowest in ωB97M-V, which is the main method. ωB97M(2) is a double hybrid. Its second-order term can fail badly for a partly filled d shell, above all in the first row.", "CCSD(T)": "On restricted Hartree–Fock orbitals, in x2c-TZVPPall, plus MP2's change on going to x2c-QZVPPall with added diffuse functions. Hf to Hg instead have cc-pwCVTZ-PP and cc-pwCVQZ-PP, with core potentials. The valence is correlated, with any shells just under it, and the rest is frozen. It isn't extrapolated to a complete basis.", "thermal_terms": "An ideal gas at 1 bar, of rigid rotors with PBE0-D3(BJ)'s unscaled harmonic vibrations. The entropy of modes under about 100 cm⁻¹ is damped by Grimme's formula. Only one conformer counts, so entropies and free energies of floppy molecules are rough. All the methods share these terms, and the spin–orbit shift.", "charges_and_bond_orders": "Intrinsic charges and spin populations come from the DFT code's own form of intrinsic atomic orbitals, and bond orders are Wiberg–Mayer indices in similar orbitals.", "spin_orbit_coupling": "Its shift is that of self-consistent two-component PBE0, in a triple-zeta basis with spin–orbit core potentials on heavy atoms. A light degenerate radical has its first-order lowering instead, and a free F, Cl or Br atom has its hydride's shift plus that lowering (an atom's from the DFT code's built-in PBE atom)."}, "check_against_measurements": "This reaction counts as unchecked, as the check had too few cases like it. On 30 measured transition metals' bond enthalpies (nearly all to F, Cl or methyl, and none of them to Zr or Hf), ωB97M-V is off by a mean of 18 kJ/mol (4.8%), and passes the marks that were set beforehand.", "check_of_the_search": "Of 139 random reactions that were searched again, with 2.5 times the effort and other random starts, 0 of 263 species and 2 of 32 saddles came out over 4 kJ/mol lower. The largest fall in a barrier was 41 kJ/mol (13%). The reaction enthalpies moved by a mean of 0.1 kJ/mol (0.04%). That leaves out 1 whose repeat hadn't ended.", "doubts": ["Some of these results are doubtful; see the notes after them."], "products_less_reactants": {"enthalpy_at_298_K_kJ_per_mol": {"ωB97M-V": 363.0, "PBE0-D3(BJ)": 333.8, "r²SCAN-D4": 325.8, "ωB97M(2)": 354.0, "CCSD(T)": 360.4}, "its_parts_kJ_per_mol": {"ωB97M-V electronic energy": 368.3, "spin–orbit shift": -0.1, "PBE0-D3(BJ) zero-point energy": -4.3, "heating to 298 K": -0.9}, "ωB97M-V_Gibbs_energy_at_1_bar_kJ_per_mol": {"298 K": 299, "500 K": 253, "700 K": 207}, "D3(BJ)_dispersion's_part_of_PBE0's_value_kJ_per_mol": 33.2}, "the_broken_bond_in_PBE0-D3(BJ)": {"ligand": "NiPr2", "distances_Å": {"La–N": 2.293}, "bond_order": 0.9, "relaxed_force_constant_N_per_m": 169, "ligand's_intrinsic_charge_e": -0.3, "ligand's_Bader_charge_e": -0.65, "electronic_energy_to_part_the_unrelaxed_fragments_kJ_per_mol": 360, "their_relaxation_afterwards_kJ_per_mol": {"the rest": -8, "the ligand": -14}}, "ceilings_on_the_rate": {"method": "A rough ceiling, as no path was searched: the equilibrium constant, times the rate at which the two products would rejoin if every collision of hard spheres 5 Å across did so, and at most kT/h. A barrier to rejoining, a change of spin or the need to line up makes the real rate lower, perhaps by powers of ten. It's the forward rate alone, in the high-pressure limit, so a small molecule at a reactor's pressure can be far slower, and a surface far faster. The rates aren't checked against measurements, and an error of 10 kJ/mol changes one 8-fold at 300 °C. The methods share their entropies, whose error can be tenfold too, and isn't in the spread.", "200 °C": {"log10_of_the_rate_per_s": {"ωB97M-V": -18.9, "PBE0-D3(BJ)": -15.7, "r²SCAN-D4": -14.8, "ωB97M(2)": -17.9, "CCSD(T)": -18.6}, "spread_across_methods_in_powers_of_ten": 4.1, "in_ωB97M-V": {"set_by": "the products' parting", "ΔH_kJ_per_mol": 361, "log10_of_the_prefactor_of_exp(−ΔH/RT)_per_s": 20.9}}, "300 °C": {"log10_of_the_rate_per_s": {"ωB97M-V": -11.9, "PBE0-D3(BJ)": -9.2, "r²SCAN-D4": -8.5, "ωB97M(2)": -11.1, "CCSD(T)": -11.7}, "spread_across_methods_in_powers_of_ten": 3.4, "in_ωB97M-V": {"set_by": "the products' parting", "ΔH_kJ_per_mol": 359, "log10_of_the_prefactor_of_exp(−ΔH/RT)_per_s": 20.9}}, "400 °C": {"log10_of_the_rate_per_s": {"ωB97M-V": -7.0, "PBE0-D3(BJ)": -4.7, "r²SCAN-D4": -4.1, "ωB97M(2)": -6.3, "CCSD(T)": -6.8}, "spread_across_methods_in_powers_of_ten": 2.9, "in_ωB97M-V": {"set_by": "the products' parting", "ΔH_kJ_per_mol": 358, "log10_of_the_prefactor_of_exp(−ΔH/RT)_per_s": 20.8}}}, "species": [{"species": "LaCp2(NiPr2)", "name": "bis(cyclopentadienyl)(diisopropylamido)lanthanum", "formula": "C16H24LaN", "spin": "singlet", "starts_relaxed": {"by the learned potential": 40, "by DFT, until clearly higher": 2}, "in_PBE0-D3(BJ)": {"bonds_to_the_centre": [{"ligand": "Cp", "count": 2, "binds": "by 5 of its 5 possible donor atoms", "distances_Å": {"La–C": [2.82, 2.822, 2.823, 2.834, 2.843]}, "sum_of_those_bonds'_orders": 1.01, "ligand's_intrinsic_charge_e": -0.41}, {"ligand": "NiPr2", "count": 1, "distances_Å": {"La–N": 2.293}, "bond_order": 0.9, "relaxed_force_constant_N_per_m": 169, "ligand's_intrinsic_charge_e": -0.3}], "angles_degrees": {"Cp–La–Cp": [126], "Cp–La–N": [117]}, "centre's_charge_e": {"intrinsic": 1.12, "Bader": 1.94}, "dipole_moment_D": 1.27, "highest_filled_level_eV": -5.39, "orbital_gap_eV": 4.57, "zero_point_energy_kJ_per_mol": 943.5, "entropy_at_298_K_J_per_mol_K": 616, "strongest_harmonic_infrared_bands_[cm⁻¹,km/mol]": [[782, 454], [1209, 99], [1230, 86], [2932, 131], [3123, 111]], "atoms_Å": "La 0.000 0.000 0.000; C 2.264 -0.198 -1.676; C 2.167 1.183 -1.391; C 2.490 1.370 -0.036; C 2.769 0.106 0.523; C 2.641 -0.862 -0.496; H 2.108 -0.661 -2.640; H 1.920 1.962 -2.099; H 2.516 2.315 0.486; H 3.076 -0.082 1.543; H 2.802 -1.925 -0.390; C -2.534 1.120 0.535; C -1.826 1.268 1.740; C -0.815 2.236 1.541; C -0.903 2.688 0.213; C -1.955 1.989 -0.415; H -3.370 0.457 0.367; H -2.041 0.755 2.667; H -0.119 2.591 2.288; H -0.275 3.437 -0.246; H -2.291 2.132 -1.433; C -0.701 -3.856 -1.889; C -1.431 -2.644 -1.317; C -1.445 -1.517 -2.345; N -0.840 -2.131 -0.107; C -0.796 -3.010 1.033; C -2.174 -3.446 1.524; C -0.055 -2.288 2.153; H 0.342 -3.602 -2.096; H -1.169 -4.195 -2.817; H -0.710 -4.694 -1.191; H -2.482 -2.937 -1.155; H -2.018 -0.654 -1.983; H -1.906 -1.827 -3.284; H -0.420 -1.207 -2.596; H -0.220 -3.925 0.811; H -2.772 -2.569 1.787; H -2.094 -4.090 2.403; H -2.714 -4.002 0.756; H -0.602 -1.386 2.464; H 0.964 -2.018 1.848; H 0.040 -2.907 3.046"}}, {"species": "LaCp2", "name": "bis(cyclopentadienyl)lanthanum", "formula": "C10H10La", "spin": "doublet", "⟨S²⟩_in_ωB97M-V": 0.751, "starts_relaxed": {"by the learned potential": 32, "by DFT, until clearly higher": 2}, "in_PBE0-D3(BJ)": {"bonds_to_the_centre": [{"ligand": "Cp", "count": 1, "binds": "by 5 of its 5 possible donor atoms", "distances_Å": {"La–C": [2.745, 2.759, 2.76, 2.773, 2.783]}, "sum_of_those_bonds'_orders": 1.26, "ligand's_intrinsic_charge_e": -0.35}, {"ligand": "Cp", "count": 1, "binds": "by 5 of its 5 possible donor atoms", "distances_Å": {"La–C": [2.728, 2.752, 2.758, 2.793, 2.802]}, "sum_of_those_bonds'_orders": 1.25, "ligand's_intrinsic_charge_e": -0.35}], "angles_degrees": {"Cp–La–Cp": [129]}, "centre's_charge_e": {"intrinsic": 0.71, "Bader": 1.33}, "centre's_intrinsic_spin_population": 0.95, "dipole_moment_D": 2.79, "highest_filled_level_eV": -3.16, "orbital_gap_eV": 1.9, "zero_point_energy_kJ_per_mol": 436.6, "entropy_at_298_K_J_per_mol_K": 441, "strongest_harmonic_infrared_bands_[cm⁻¹,km/mol]": [[261, 32], [764, 126], [778, 149], [796, 33], [1033, 91]], "atoms_Å": "La 0.000 0.000 0.000; C 1.328 -2.401 0.289; C 1.629 -1.962 -1.016; C 0.455 -2.049 -1.793; C -0.576 -2.543 -0.972; C -0.040 -2.754 0.316; H 2.026 -2.481 1.109; H 2.596 -1.629 -1.365; H 0.362 -1.790 -2.837; H -1.592 -2.738 -1.283; H -0.574 -3.156 1.167; C 0.038 2.046 -1.839; C -0.129 2.722 -0.611; C 1.061 2.590 0.130; C 1.968 1.827 -0.629; C 1.338 1.495 -1.848; H -0.683 1.994 -2.641; H -1.011 3.268 -0.305; H 1.253 3.006 1.110; H 2.974 1.563 -0.339; H 1.782 0.935 -2.658"}}, {"species": "NiPr2", "name": "diisopropylaminyl radical", "formula": "C6H14N", "smiles": "CC(C)[N]C(C)C", "spin": "doublet", "⟨S²⟩_in_ωB97M-V": 0.754}], "notes_on_the_results": {"doubts": ["CCSD(T) is unsure for LaCp2, whose T1 diagnostic is 0.070."]}, "run_times": ["search over shapes, conformers and spins, with the learned potential OrbMol-v2, 3 runs (21 to 42 atoms): 61 to 561 s each on 4 vCPUs (AMD EPYC).", "PBE0-D3(BJ) relaxations and vibrations, in the DFT code, 2 runs (21 to 42 atoms): 525 to 1,032 s each on 16 vCPUs (AMD EPYC).", "single points in four functionals, with PBE0's charges and bond orders, in the DFT code, 2 runs (21 to 42 atoms): 377 to 630 s each on 16 vCPUs (AMD EPYC).", "PBE0-D3(BJ) relaxations and vibrations, in the DFT code (21 atoms): 71 s on 8 vCPUs (AMD EPYC).", "single points in four functionals, with PBE0's charges and bond orders, in the DFT code (21 atoms): 65 s on 8 vCPUs (AMD EPYC).", "PBE0 single points without and with spin–orbit coupling, in the DFT code (42 atoms): 61 s on 16 vCPUs (AMD EPYC).", "CCSD(T) in a triple-zeta basis, and MP2 in a quadruple-zeta one, in the DFT code (42 atoms): 290 s on one H200.", "PBE0 single points without and with spin–orbit coupling, in the DFT code, 2 runs (21 atoms): 93 to 123 s each on 8 vCPUs (AMD EPYC).", "CCSD(T) in a triple-zeta basis, and MP2 in a quadruple-zeta one, in the DFT code (21 atoms): 235 s on one H100.", "CCSD(T) in a triple-zeta basis, and MP2 in a quadruple-zeta one, in the DFT code, in which at least one calculation stopped for want of memory (21 atoms): 104 s on 16 vCPUs (AMD EPYC).", "CCSD(T) in a triple-zeta basis, and MP2 in a quadruple-zeta one, in the DFT code (21 atoms): 586 s on 32 vCPUs (AMD EPYC).", "PBE0-D3(BJ) single points of the two unrelaxed fragments, in the DFT code (21 atoms): 59 s on 16 vCPUs (AMD EPYC)."]}